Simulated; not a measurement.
{"material": "I4₁/amd Sn(110) on I4/mcm Mo₂B(211)", "family": "joints between two conductors", "design": {"substrate": "Mo2B", "film": "Sn", "fit": 1}, "method": "One abrupt interface between two stoichiometric slabs in vacuum, at 0 K, with the film strained to the substrate. Indices are on the axes of each space group's standard setting. Each crystal was relaxed beforehand in r²SCAN+rVV10 in VASP. The learned potential PET-MAD ranked its faces and endings, and with D3 chose the arrangement, and but for magnetic metals and some other magnets set the film's thinning and inner displacements and each slab's far face, which DFT holds as they are. r²SCAN+rVV10 in our DFT code (PAW, 480 eV, dipole correction) relaxed up to 6 Å on each side of the interface, and the same atoms of each slab alone, for up to three pairs of endings. The values are those of the pair with the highest work of separation less the cost of its two cuts, which is the potential's less what the bare slabs gain in DFT.", "check_against_measurements": {"summary": "The works were compared with published values for 30 pairs. The 6 pairs of solid elements, whose values rest on estimated surface energies, were 0.27 J/m² off (root mean square), but the 24 of a metal on a carbide, nitride or boride, mostly measured as liquid drops and then raised by 28% (the median by which the solid metals' calculated surface energies exceed their liquids' measured surface tensions), were 1.3 J/m² too high on average, and their differences hardly beat predicting none (1.15 against 1.26 J/m²). The work functions of 41 faces, nearly all of elements, were 0.31 eV off, and 0.11 eV too low on average. Works between other compounds, and the distance, are unchecked. About a fifth of the library was added after this comparison: most of its magnets, ordered alloys and semimetals, every crystal of over 24 atoms, and those with Pr, Nd or a noble gas.", "properties": {"work of separation": {"bar": "missed, with an error in a change of 1.18 J/m², against a bar of 0.45 and 1.44 for predicting no change", "least_change_taken_as_resolved": "1.45 J/m²"}, "contact potential": {"bar": "missed, with an error in a change of 0.41 eV, against a bar of 0.30 and 0.82 for predicting no change", "least_change_taken_as_resolved": "0.45 eV"}}}, "warnings": ["Nothing tests how far the two crystals would react in time, or whether this interface could be grown. Other faces, endings or oxygen contents can give very different values."], "caution": "Some of these results are doubtful; see the notes after them.", "substrate": {"formula": "Mo2B", "space_group": "I4/mcm", "lattice_lengths_A": [5.533, 5.533, 4.753], "face": "(211)", "cells_in_the_ending": 1, "outer_planes_before_relaxing": "MoB, Mo₂ at 0.5 Å, MoB at 1.0 Å, MoB at 2.3 Å", "on_the_relaxed_bare_face": "each element's outermost atom lies at a depth of 0.0 Å for B and 0.2 Å for Mo", "bare_work_function_eV": 4.78}, "film": {"formula": "Sn", "space_group": "I4_1/amd", "lattice_lengths_A": [5.836, 5.836, 3.185], "face": "(110)", "cells_in_the_ending": 1, "outer_planes_before_relaxing": "Sn, Sn at 2.1 Å", "note": "The lattice lengths are the unstrained crystal's, and the bare levels the strained film's.", "bare_work_function_eV": 4.58}, "fit": "5 cells of Sn(110) on 2 of Mo₂B(211), with [1-10] along [11-3], in 66.3 Å² and 102 atoms; the film is strained by +2.5% and −1.6% in the plane and +0.0% along its normal", "values": {"work_of_separation_J_per_m2": 2.76, "shortest_distance_across_A": 2.32, "contact_potential_eV": -0.2}, "standard_errors": {}, "definitions": {"work_of_separation_J_per_m2": "The energy to part the interface into two relaxed slabs, with the film still strained.", "shortest_distance_across_A": "The shortest distance between an atom of the substrate and one of the film.", "contact_potential_eV": "The film's work function less the substrate's, on the bare faces that join."}, "search": ["the learned potential PET-MAD, with D3's dispersion, relaxed 32 placings, and has a work of separation of 2.59 J/m² for this one", "Mo₂B ends, before relaxing and in one cell of its face, in MoB, Mo₂ at 0.5 Å, MoB at 1.0 Å, MoB at 2.3 Å", "Sn ends, before relaxing and in one cell of its face, in Sn, Sn at 2.1 Å"], "other_endings": [], "bonding": "shortest distance across 2.32 Å (Sn–B, the film's atom first); contacts within 1.17 times their covalent radii and 0.7 Å of both atoms' shortest: Sn–B 3.0 per nm² at 2.32–2.57 Å, Sn–Mo 24.1 per nm² at 2.74–3.05 Å", "structure": {"cell_A": [[3.702, 7.242, 0.0], [-5.454, 7.242, 0.0], [0.0, 0.0, 38.4]], "symbols": "B Mo Mo Mo Mo B B Mo Mo Mo Mo B B Mo Mo Mo Mo B B Mo Mo Mo Mo B B Mo Mo Mo Mo B B Mo Mo Mo Mo B B Mo Mo Mo Mo B B Mo Mo Mo Mo B B Mo Mo Mo Mo B B Mo Mo Mo Mo B B Mo Mo Mo Mo B B Mo Mo Mo Mo B Sn Sn Sn Sn Sn Sn Sn Sn Sn Sn Sn Sn Sn Sn Sn Sn Sn Sn Sn Sn Sn Sn Sn Sn Sn Sn Sn Sn Sn Sn", "substrate_atoms": 72, "positions_from_the_learned_potential_A": [[0.95, 3.38, 7.29], [3.36, 6.93, 7.47], [-2.22, 11.13, 7.56], [-3.33, 8.63, 7.7], [1.0, 5.62, 7.9], [-0.96, 9.25, 7.79], [-2.51, 7.12, 9.35], [0.91, 3.44, 9.53], [-4.75, 7.69, 9.7], [-2.15, 12.39, 9.75], [-2.3, 9.44, 10.07], [1.05, 5.73, 10.22], [-0.36, 3.79, 11.48], [2.14, 7.22, 11.64], [1.98, 4.22, 11.94], [0.8, 1.82, 11.97], [-0.18, 6.05, 12.33], [-2.37, 9.4, 12.5], [-3.6, 7.69, 13.6], [-0.34, 3.8, 13.77], [-1.31, 8.06, 14.13], [2.08, 5.63, 14.18], [-3.53, 9.88, 14.49], [-0.15, 6.08, 14.61], [-2.46, 11.37, 15.92], [-3.67, 7.66, 15.99], [0.75, 4.68, 16.35], [-1.24, 9.43, 16.4], [3.16, 6.4, 16.59], [-3.46, 9.98, 16.8], [-4.97, 7.9, 18.01], [-2.43, 11.52, 18.28], [-2.64, 8.5, 18.52], [0.83, 6.03, 18.55], [0.69, 2.92, 18.74], [3.16, 6.55, 18.82], [0.08, 10.62, 7.29], [-1.22, 6.93, 7.47], [-1.34, 3.89, 7.56], [1.25, 8.63, 7.7], [-3.58, 5.62, 7.9], [-0.09, 2.0, 7.79], [2.07, 7.12, 9.35], [0.03, 10.68, 9.53], [-0.17, 7.69, 9.7], [-1.28, 5.15, 9.75], [-1.42, 2.2, 10.07], [-3.53, 5.73, 10.22], [-1.24, 11.03, 11.48], [-2.44, 7.22, 11.64], [-2.6, 4.22, 11.94], [-0.08, 9.06, 11.97], [-1.06, 13.3, 12.33], [-1.49, 2.16, 12.5], [0.97, 7.69, 13.6], [-1.22, 11.04, 13.77], [-0.44, 0.81, 14.13], [-2.5, 5.63, 14.17], [1.04, 9.88, 14.48], [-1.03, 13.32, 14.62], [-1.57, 4.14, 15.89], [0.91, 7.66, 16.0], [-0.13, 11.9, 16.32], [-0.37, 2.19, 16.36], [-1.43, 6.44, 16.55], [1.11, 9.98, 16.78], [-0.38, 7.92, 18.09], [-1.53, 4.28, 18.21], [1.96, 8.45, 18.46], [-3.74, 6.03, 18.55], [-0.13, 10.17, 18.77], [-1.39, 6.57, 18.71], [-1.96, 8.89, 31.11], [-1.8, 11.06, 29.1], [-3.45, 9.62, 27.0], [-0.52, 10.29, 24.92], [-1.14, 8.82, 21.01], [-1.04, 11.87, 20.84], [-2.35, 4.54, 31.11], [-2.19, 6.71, 29.1], [-3.84, 5.27, 27.0], [-0.45, 5.93, 24.7], [-1.78, 3.57, 23.46], [-1.86, 5.85, 20.87], [0.96, 7.44, 31.11], [1.12, 9.61, 29.1], [-0.53, 8.17, 27.0], [-0.51, 1.56, 25.08], [0.9, 7.0, 22.25], [-1.59, 2.82, 20.71], [0.57, 3.09, 31.11], [0.73, 5.27, 29.1], [-0.92, 3.82, 27.0], [2.27, 4.59, 24.98], [-3.01, 9.61, 23.08], [1.46, 4.41, 20.92], [-1.57, 13.23, 31.11], [0.35, 0.92, 29.1], [2.39, 6.72, 27.0], [-3.16, 7.3, 24.9], [-1.68, 13.69, 23.09], [-4.73, 7.97, 20.55]], "relaxed_positions_A": [[0.95, 3.38, 7.29], [3.36, 6.93, 7.47], [-2.22, 11.13, 7.56], [-3.33, 8.63, 7.7], [1.0, 5.62, 7.9], [-0.96, 9.25, 7.79], [-2.51, 7.12, 9.35], [0.91, 3.44, 9.53], [-4.75, 7.69, 9.7], [-2.15, 12.39, 9.75], [-2.3, 9.44, 10.07], [1.05, 5.73, 10.22], [-0.36, 3.79, 11.48], [2.14, 7.22, 11.64], [1.98, 4.22, 11.94], [0.8, 1.82, 11.97], [-0.18, 6.05, 12.33], [-2.37, 9.4, 12.5], [-3.6, 7.69, 13.6], [-0.34, 3.8, 13.77], [-1.3, 8.04, 14.12], [2.06, 5.64, 14.18], [-3.51, 9.87, 14.52], [-0.18, 6.05, 14.64], [-2.44, 11.4, 15.92], [-3.68, 7.66, 16.0], [0.77, 4.68, 16.35], [-1.24, 9.45, 16.41], [3.19, 6.43, 16.62], [-3.45, 9.98, 16.83], [-4.96, 7.93, 18.04], [-2.44, 11.49, 18.3], [-2.61, 8.47, 18.53], [0.84, 6.02, 18.56], [0.66, 2.93, 18.75], [3.17, 6.53, 18.86], [0.08, 10.62, 7.29], [-1.22, 6.93, 7.47], [-1.34, 3.89, 7.56], [1.25, 8.63, 7.7], [-3.58, 5.62, 7.9], [-0.09, 2.0, 7.79], [2.07, 7.12, 9.35], [0.03, 10.68, 9.53], [-0.17, 7.69, 9.7], [-1.28, 5.15, 9.75], [-1.42, 2.2, 10.07], [-3.53, 5.73, 10.22], [-1.24, 11.03, 11.48], [-2.44, 7.22, 11.64], [-2.6, 4.22, 11.94], [-0.08, 9.06, 11.97], [-1.06, 13.3, 12.33], [-1.49, 2.16, 12.5], [0.97, 7.69, 13.6], [-1.22, 11.04, 13.77], [-0.43, 0.8, 14.12], [-2.52, 5.65, 14.17], [1.06, 9.87, 14.51], [-1.05, 13.3, 14.64], [-1.55, 4.18, 15.89], [0.9, 7.66, 16.0], [-0.12, 11.9, 16.33], [-0.37, 2.21, 16.38], [-1.41, 6.46, 16.6], [1.11, 9.98, 16.81], [-0.37, 7.93, 18.13], [-1.54, 4.26, 18.25], [1.96, 8.41, 18.44], [-3.75, 6.03, 18.57], [-0.17, 10.16, 18.77], [-1.38, 6.54, 18.76], [-1.83, 8.83, 31.19], [-1.66, 11.0, 29.18], [-3.32, 9.56, 27.08], [-0.48, 10.29, 25.0], [-1.15, 8.82, 21.02], [-1.04, 11.87, 20.88], [-2.22, 4.48, 31.19], [-2.05, 6.66, 29.18], [-3.71, 5.21, 27.08], [-0.52, 5.91, 24.82], [-1.76, 3.56, 23.48], [-1.9, 5.83, 20.91], [1.1, 7.38, 31.19], [1.26, 9.55, 29.18], [-0.39, 8.11, 27.08], [-0.67, 1.52, 25.18], [0.81, 6.97, 22.33], [-1.64, 2.78, 20.71], [0.71, 3.04, 31.19], [0.87, 5.21, 29.18], [-0.78, 3.76, 27.08], [2.25, 4.6, 25.07], [-2.91, 9.66, 23.16], [1.45, 4.42, 20.91], [-1.44, 13.17, 31.19], [0.48, 0.86, 29.18], [2.53, 6.66, 27.08], [-3.23, 7.32, 24.95], [-1.74, 13.75, 23.14], [-4.69, 8.02, 20.59]], "largest_force_eV_per_A": 0.049}, "notes_on_the_results": {"warnings": ["The joined cell has rearranged, moving an atom of Sn in Sn by 2.1 Å, and another search could end elsewhere."]}, "run_times": ["structure search with the learned potential PET-MAD and D3 (102 atoms): 155 s on 16 vCPUs (AMD EPYC).", "r²SCAN+rVV10 relaxation of a slab in our DFT code, 3 runs (30 to 102 atoms): 42 to 219 s each on 16 vCPUs (Intel Xeon).", "r²SCAN+rVV10 single point of a slab in our DFT code, 3 runs (30 to 102 atoms): 34 to 178 s each on 16 vCPUs (Intel Xeon)."]}